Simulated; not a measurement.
{"formula": "Ag2SnTeSe2", "space_group": "Cmc2_1", "property": "Seebeck coefficient against doping and temperature", "of": {"carriers": "electrons"}, "method": {"name": "Boltzmann equation at a constant relaxation time, on HSE06's bands with spin–orbit coupling, as our own script fitted them to its levels and r²SCAN's", "program": "The DFT code and BoltzTraP2 26.3.1", "known_error": "In our tests on 16 doped crystals with gaps under 1 eV in r²SCAN, it missed 66 measured coefficients by 20 μV/K in the median, and nine in ten by under 70."}, "notes": ["BoltzTraP2 interpolated the bands from 110 k-points that symmetry leaves distinct, and misses further points near the edges by about 1 meV.", "Each mass is that of one parabolic band with as many electrons and the same conductivity or Seebeck coefficient. Those are of the electrons alone, and count the undoped crystal's own among them.", "The values without an axis are for grains of all orientations side by side.", "While one sign of carrier conducts, the coefficient depends on how the relaxation time changes with energy, and not on its length. The second set of values has scattering in proportion to the density of states, which in doped crystals missed measurements by more, nearly always falling short, and sometimes had the wrong sign.", "Doping only moves the Fermi level in the static crystal's bands, which is crude at 10²¹ per cm³. Phonon drag and polarons are left out, and whether the crystal can be so doped or so heated isn't calculated.", "The remaining notes are on the crystal's structure and ground state.", "The ground state's two gaps alone don't show whether spin–orbit coupling has inverted the bands.", "r²SCAN+rVV10 puts Cu's and Ag's filled d levels too high, so such a compound's gap is typically 0.6 to 1.1 eV too narrow, and can close."], "caution": "Some of these results are doubtful; see the notes after them.", "structure": {"cell": {"a": 12.781, "b": 7.557, "c": 7.246}, "sites": [["Ag", "8b", 0.1724, 0.1549, 0], ["Sn", "4a", 0, 0.3161, 0.4534], ["Te", "4a", 0, 0.3271, 0.8446], ["Se", "8b", 0.1682, 0.1672, 0.3611]], "relaxed_in": "r²SCAN+rVV10", "starting_structure": "a calculated one from the Alexandria database"}, "values": {"net_doping_per_cm3": [1e+18, 1e+19, 1e+20, 1e+21], "seebeck_coefficient_microvolt_per_K": {"300 K": [-192, -65, -21, null], "600 K": [-285, -122, -47, null], "900 K": [-316, -174, -79, null]}, "seebeck_coefficient_with_scattering_by_density_of_states_microvolt_per_K": {"300 K": [-136, -25, 9, null], "600 K": [-218, -60, 17, null], "900 K": [-261, -97, 12, null]}, "seebeck_coefficient_by_axis_microvolt_per_K": {"a": {"300 K": [-191, -65, -19, null], "600 K": [-285, -123, -47, null], "900 K": [-325, -174, -82, null]}, "b": {"300 K": [-191, -64, -21, null], "600 K": [-285, -122, -49, null], "900 K": [-312, -174, -84, null]}, "c": {"300 K": [-192, -64, -21, null], "600 K": [-285, -122, -45, null], "900 K": [-314, -173, -73, null]}}, "conductivity_over_relaxation_time_1e18_per_ohm_m_s": {"300 K": [0.28, 2.2, 11, null], "600 K": [0.24, 2.0, 10, null], "900 K": [0.23, 1.7, 8.8, null]}, "conductivity_over_relaxation_time_by_axis_1e18_per_ohm_m_s": {"a": {"300 K": [0.25, 1.9, 9.4, null], "600 K": [0.21, 1.8, 8.9, null], "900 K": [0.2, 1.5, 7.9, null]}, "b": {"300 K": [0.26, 2.1, 10, null], "600 K": [0.23, 1.9, 9.7, null], "900 K": [0.22, 1.6, 8.5, null]}, "c": {"300 K": [0.32, 2.5, 13, null], "600 K": [0.27, 2.3, 12, null], "900 K": [0.27, 2.0, 10, null]}}, "undoped_seebeck_coefficient_microvolt_per_K": {"600 K": -404, "900 K": -269}, "undoped_seebeck_coefficient_with_scattering_by_density_of_states_microvolt_per_K": {"600 K": -522, "900 K": -342}, "undoped_seebeck_coefficient_by_axis_microvolt_per_K": {"a": {"600 K": -468, "900 K": -324}, "b": {"600 K": -360, "900 K": -240}, "c": {"600 K": -394, "900 K": -254}}, "undoped_conductivity_over_relaxation_time_1e18_per_ohm_m_s": {"600 K": 0.0069, "900 K": 0.095}, "undoped_conductivity_over_relaxation_time_by_axis_1e18_per_ohm_m_s": {"a": {"600 K": 0.0058, "900 K": 0.081}, "b": {"600 K": 0.0068, "900 K": 0.094}, "c": {"600 K": 0.008, "900 K": 0.11}}, "undoped_carriers_of_each_sign_per_cm3": {"600 K": 2.5e+16, "900 K": 4.1e+17}, "fermi_level_above_the_conduction_band_bottom_eV": {"300 K": [0.02, 0.16, 0.49, null], "600 K": [-0.03, 0.14, 0.47, null], "900 K": [-0.11, 0.09, 0.41, null]}, "conductivity_mass_in_electron_masses": {"300 K": [0.1, 0.13, 0.26, null], "600 K": [0.12, 0.14, 0.28, null], "900 K": [0.14, 0.16, 0.32, null]}, "seebeck_mass_in_electron_masses": {"300 K": [0.089, 0.1, 0.15, null], "600 K": [0.097, 0.11, 0.17, null], "900 K": [0.11, 0.12, 0.2, null]}, "highest_power_factor_over_relaxation_time_1e10_W_per_m_K2_s": {"300 K": 1.1, "600 K": 3.0, "900 K": 6.4}, "doping_at_that_power_factor_per_cm3": {"300 K": 2e+18, "600 K": 8e+18, "900 K": 2e+20}, "seebeck_coefficient_at_that_power_factor_microvolt_per_K": {"300 K": -132, "600 K": -138, "900 K": -74}, "with_a_coefficient_of_at_least_100_microvolt_per_K": {"highest_power_factor_over_relaxation_time_1e10_W_per_m_K2_s": {"900 K": 5.4}, "doping_at_that_power_factor_per_cm3": {"900 K": 2e+19}, "seebeck_coefficient_at_that_power_factor_microvolt_per_K": {"900 K": -130}}, "gap_of_these_bands_eV": 0.63}, "ground_state": {"method": "r²SCAN+rVV10", "program": "dft", "energy_above_hull_meV_per_atom": 61, "magnetic_order": "none"}, "notes_on_the_results": {"notes": ["The bands are r²SCAN's, corrected by a fit to HSE06's own levels at 38 k-points. Near the edges the fit misses a point that is left out of it by about 6 meV, on average.", "The bands have a gap of 0.63 eV, against a gap of 0.18 eV in r²SCAN with spin–orbit coupling.", "Within 0.3 eV of their bottom, the conduction bands have minima at Γ (one valley).", "The undoped crystal's own electrons and holes change the coefficient by 10 μV/K or more up to 10¹⁸ per cm³ at 900 K, and the second set's often at heavier doping and lower temperature too. Those values hang on the gap, and on giving electrons and holes the same relaxation time.", "The undoped values hang on the gap, and the coefficient above all on the assumption that electrons and holes have the same relaxation time. At 600 K they hold only for a perfect crystal, since a real one's defects can outnumber so few carriers. At 300 K the gap is too wide for the sums to give them.", "A null Seebeck coefficient at one doping is where the Fermi level would lie over 0.5 eV beyond the gap, which wasn't calculated.", "The highest power factor is sought among the dopings of 10¹⁷ to 10²¹ per cm³ that give the coefficient the carriers' own sign, and leave the Fermi level within 0.5 eV of the gap. At 900 K it is still rising at one of those limits. At 900 K its coefficient is under 100 μV/K in size, so the carriers' own conduction of heat would leave a poor thermoelectric."]}, "run_times": {"this_property": ["r²SCAN single point, 2 runs (12 atoms): 8 s (36 k-points) and 26 s (5×5×5 k-mesh) on 4 vCPUs.", "r²SCAN single point with band energies, 3 runs (12 atoms, 72 k-points): from 17 s (bands at 4 k-points) to 1.8 min (bands at 76 k-points) on 4 vCPUs (Intel Xeon), summing to 2.4 min.", "r²SCAN+SOC single point with band energies, 7 runs (12 atoms, 60 k-points): from 23 s (bands at 4 k-points) to 97 s (bands at 64 k-points) on 16 vCPUs, summing to 6.1 min.", "Gaussian-process model of a hybrid's correction to the bands, 3 runs: 1 s each on 4 vCPUs (Intel Xeon), summing to 3 s.", "HSE06+SOC single point with band energies, 5 runs (12 atoms, 3×3×3 k-mesh, bands at 6 k-points, light settings): 2.5 to 3.4 min each on 32 vCPUs (AMD EPYC), summing to 14 min.", "BoltzTraP2, band interpolation and Boltzmann transport (12 atoms, 14 bands, 110 irreducible k-points): 10 s on 4 vCPUs (Intel Xeon).", "BoltzTraP2, band interpolation and search for valleys (12 atoms, 14 bands, 110 irreducible k-points): 5 s on 4 vCPUs (Intel Xeon).", "Together these used 9.5 vCPU-hours."]}}